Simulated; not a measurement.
{"formula": "SrCoIrSi2", "space_group": "I-4m2", "property": "band gap", "method": {"name": "HSE06, without phonons or spin–orbit coupling", "program": "dft", "known_error": "In our tests HSE06 closed several narrow gaps, of up to 0.3 eV, and an optical one of 0.75 eV. A zero can also be false where the real crystal has a lower symmetry."}, "notes": ["The remaining notes are on the crystal's structure and ground state.", "r²SCAN puts the magnetic metals Cr, Fe and Co too low in energy beside many of their compounds, so one that has been made can seem unstable, most of all where that element is among its competing phases."], "values": {"band_gap_eV": 0.0, "band_gap_with_spin_orbit_eV": null}, "structure": {"cell": {"a": 4.024, "c": 10.672}, "sites": [["Sr", "2a", 0, 0, 0], ["Co", "2c", 0, 0.5, 0.25], ["Ir", "2d", 0, 0.5, 0.75], ["Si", "4e", 0, 0, 0.3605]], "relaxed_in": "r²SCAN", "starting_structure": "a calculated one from the Alexandria database"}, "ground_state": {"method": "r²SCAN", "program": "dft", "energy_above_hull_meV_per_atom": 2, "band_gap_eV": 0.0, "band_gap_with_spin_orbit_eV": 0.0, "magnetic_order": "none"}, "notes_on_the_results": {"notes": ["HSE06 with spin–orbit coupling wasn't run, since so plain a metal would have no gap with it either."]}, "run_times": {"this_property": ["HSE06 single point with band energies (5 atoms, 243 k-points, bands at 7 k-points): 17 s on 16 vCPUs (AMD EPYC)."]}}